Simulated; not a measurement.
{"property": "adsorption energy", "adsorbate": "SiH3(NSi2H6)", "adsorbate_name": "trisilylamine", "adsorbate_formula": "H9NSi3", "surface": "TiN(111), with a full layer of O in the places of the next N", "series": ["Adsorption of the monoaminosilanes on TiN(111), with a full layer of O in the places of the next N, changing the amino group", "Adsorption of SiH3(NSi2H6) on TiN(111), changing how the surface is ended"], "definition": "The energy of the slab with one adsorbate, less those of the relaxed clean slab and the free adsorbate, so that a negative one means binding. It has no zero-point, thermal or spin–orbit term.", "method": "Plane-wave PAW DFT, with a dipole correction and Gaussian smearing of 0.2 eV, extrapolated to none. r²SCAN+rVV10 relaxed the slabs at a cutoff of 570 eV with a shifted 2×2 mesh, and their energies are single points with a shifted 3×3 mesh. rev-vdW-DF2 and vdW-DF2 each relaxed the lowest structure and its references again, with no search of its own (so a looser form may be lower in it) and with the slab scaled to its own lattice, at 510 eV (570 for vdW-DF2). The free adsorbate is in a box, at Γ with 0.01 eV of smearing, relaxed from a conformer that the learned potential OrbMol chose. The DFT code's cutoffs are the middle of a smooth edge, and its single points have its search for lower electronic states. The slab's runs have no spin.", "slab": "The slab was cut from the bulk crystal, with 7 atomic layers, of which 4 are Ti. The lowest 3 are held at the bulk's places. A held layer of O covers its back. Its cell has 48 Ti, 36 N and 24 O, and one adsorbate on one side, which is 1.08 per nm².", "search": "The learned potential PET-MAD with D3 and another learned potential proposed poses from 240 starts and 48 further moves. DFT took a few steps in 10 trials, and went on to relax 4. The search was for the whole molecule, and didn't look for its reactions, whose products may lie much lower. Starts were put in contact, so a barrier may lie between the gas and a structure here.", "known_errors": "This sort of face wasn't checked against measurements. On others r²SCAN+rVV10 mostly bound small adsorbates too strongly, with mean errors of 23% for atoms, radicals and CO on bare metals, 31% for other molecules there and 41% on bare conducting compounds. Against the RPA on its own structures, on Cu, Ru, Mo and TiN, r²SCAN+rVV10 bound molecules more strongly by 0.42 eV on average (44%, in 38 cases), and atoms and radicals by 0.45 eV (12%, in 17). rev-vdW-DF2 did so by 21% and 13%. In 70 random cases, two searches that were at least as thorough as this one differed by over 0.05 eV in five (by up to 1.2 eV, or about 50%), and in a sixth only one of them found a minimum with the molecule whole. So a lower structure is missed in a few per cent or more. In 25 cases, 1.3 to 2 times the area moved the energy by 0.02 eV on average (1%), and 0.19 at most. On ten metallic faces two more held layers moved CO's and O's energies by 0.06 eV on average (2%), and by 0.13 at most.", "notes": ["The full, ordered layer is an idealised ending."], "adsorption_energy_eV": {"r²SCAN+rVV10": -0.53, "rev-vdW-DF2": -0.49}, "log10_of_the_desorption_rate_per_s": {"about": "Only an estimate, which takes the binding energy for the barrier. Its prefactor of 1e16 per second is assumed, and could be off by two or three powers of ten. Each 0.1 eV of error in the energy is about another, and r²SCAN+rVV10 mostly binds too strongly, so the true rate is probably higher, and may lie outside the range. A reaction may come first.", "150 °C": {"r²SCAN+rVV10": 10, "range_over_the_functionals": [10, 10]}, "300 °C": {"r²SCAN+rVV10": 11, "range_over_the_functionals": [11, 12]}}, "in_r²SCAN+rVV10": {"geometry": {"about": "A bond here is a distance within 0.4 Å of the sum of two covalent radii, or 0.3 Å with H.", "binding": "No atom of it is within bonding distance of the surface, and it has no ordinary hydrogen bond.", "pair_that_comes_nearest_to_a_bond_ang": {"adsorbate Si to surface O": 3.16}, "height_of_its_lowest_N_over_the_outermost_O_ang": 2.96, "largest_move_in_the_slab_but_for_H_ang": {"Ti": 0.01}, "shortest_distance_to_its_periodic_images_ang": 5.88}, "parts_of_the_energy_eV": {"straining_the_slab": 0.0, "straining_the_adsorbate": 0.06, "between_its_periodic_images_without_the_slab": -0.01, "joining_the_two_in_those_shapes": -0.58}, "rVV10's_term_within_the_whole_eV": -0.43, "bader_charges_e": {"net_on_the_adsorbate's_atoms": 0.04}, "dipole_of_the_free_adsorbate_debye": 0.01, "work_function_clean_and_covered_eV": [5.64, 5.7], "other_relaxed_structures": [{"binding": "Its N is bonded to 1 Ti of the surface. Within the slab 3 Ti–N bonds opened.", "closest_bonds": ["adsorbate N (which had bonds to 3 Si) to surface Ti (which had 3 N and 3 O among its neighbours), 2.13 Å"], "energy_from_the_same_zero_eV": -0.52}], "structure": {"about": "In Å, from the slab's nearest atom, with z along the outward normal.", "cell_ang": [[10.347, 0.0, 0.0], [-5.174, 8.961, 0.0], [0.0, 0.0, 30.0]], "adsorbate": ["Si 2.58 1.29 3.16", "H 3.26 2.50 2.64", "H 3.03 0.08 2.43", "H 2.95 1.12 4.59", "Si -0.18 0.10 3.16", "N 0.86 1.49 2.96", "Si 0.17 3.08 3.16", "H 0.53 -1.09 2.64", "H -0.51 -0.13 4.59", "H -1.45 0.32 2.43", "H 0.99 4.08 2.43", "H -1.22 3.07 2.64", "H 0.13 3.49 4.59"], "nearest_atoms_of_the_slab": ["O 0.00 0.00 0.00", "O 0.00 2.98 0.00", "O 2.58 1.49 0.00", "O -2.59 1.49 0.01", "O 2.58 -1.50 0.01", "O 2.58 4.48 0.01", "O -2.59 -1.50 0.01", "O -0.01 5.97 0.01", "O 5.17 0.00 0.01", "O -2.59 4.48 0.01", "O 0.00 -2.99 0.01", "O 5.17 2.98 0.01", "Ti -1.73 0.01 -0.92", "Ti 0.87 4.49 -0.92", "Ti 3.46 0.01 -0.92", "Ti -1.73 3.00 -0.92", "Ti 0.86 -1.49 -0.92", "Ti 3.46 3.00 -0.92", "Ti 0.86 1.50 -0.91"]}}, "as_the_other_functionals_relaxed_it": {"rev-vdW-DF2": {"lattice_longer_by_percent": 0.1, "distance_from_its_Si_to_O_ang": 3.24}, "vdW-DF2": {"lattice_longer_by_percent": 2.5, "distance_from_its_Si_to_O_ang": 3.33, "note": "Relaxed again without the adsorbate, its slab ended 0.02 eV below its first form in this functional, and its energies count from that lower one."}}, "orbital_levels_from_the_vacuum_eV": {"about": "An empty level within 1.2 eV of the vacuum is left out.", "r²SCAN+rVV10": {"free_adsorbate": {"highest_filled": -6.68}}}, "runs_below": "They are those on the slab with its adsorbate, and any that ran out of memory. The references' had like inputs, and are left out with their warnings. The first steps were stopped after six on purpose, which the DFT code can call a failure.", "run_times": ["relaxations with a learned potential, and not DFT (121 atoms): 18 s on one shared H100.", "search for poses with the learned potential PET-MAD-S 1.6.0 and D3 (121 atoms): 1,627 s on 16 vCPUs (AMD EPYC).", "r²SCAN+rVV10 first steps from several poses in the DFT code, 3 runs (121 atoms): 323 to 767 s each on 8 vCPUs (AMD EPYC).", "r²SCAN+rVV10 relaxation, 2 runs (121 atoms): 92 to 130 s each on 8 vCPUs (AMD EPYC, Intel Xeon).", "run in the DFT code that needed more memory, 2 runs: 524 to 558 s each on 8 vCPUs (AMD EPYC).", "r²SCAN+rVV10 single point (121 atoms): 330 s on 16 vCPUs (AMD EPYC).", "r²SCAN+rVV10 single point, 3 runs (121 atoms): 367 to 738 s each on 8 vCPUs (AMD EPYC, Intel Xeon).", "rev-vdW-DF2 relaxation (121 atoms): 294 s on 8 vCPUs (Intel Xeon).", "rev-vdW-DF2 single point (121 atoms): 118 s on 8 vCPUs (AMD EPYC).", "vdW-DF2 relaxation (121 atoms): 813 s on 8 vCPUs (Intel Xeon).", "vdW-DF2 single point (121 atoms): 153 s on 8 vCPUs (AMD EPYC)."]}